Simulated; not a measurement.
{"material": "PdSi on ZnSe(110)", "family": "semiconductors under one contact", "design": {"semiconductor": "ZnSe", "face": "(110)", "contact": "PdSi"}, "name": "PdSi on ZnSe(110)", "semiconductor": "ZnSe", "semiconductor_face": "(110)", "contact": "PdSi", "contact_structure": "MnP type", "contact_space_group": "Pnma", "spin": "none, so any magnetic order is left out", "terminating_element": null, "segregated_element": null, "method": "Periodic cells of alternating semiconductor and contact, each with two interfaces and its own orientation of the contact, which takes the strain. The learned potential PET-MAD chose each cell's endings and arrangement. Our DFT code then relaxed all but the semiconductor's middle in r²SCAN (PAW, 480 eV). A barrier joins r²SCAN's Fermi level to the bulk's HSE06 band edges through the electrostatic potential in that middle, with spin–orbit coupling in the valence edge. It and the interface energy are means of the cell's two interfaces. The interface energy is against the bulk semiconductor and the strained contact, whose strain energy is the learned potential's, at the chemical potentials given, which are in the middle of any range that is left free, and against the pure element for any added atoms. That with no reservoir has each cell at the potentials that favour it least, of those that the two crystals allow. A relaxation has settled once its forces are under 0.12 eV/Å and the next step promises under 0.03 eV, or once they are under 0.35 eV/Å and two steps have gained under 0.03 eV.", "check_against_measurements": {"summary": "The calculated electron barriers were compared with 84 published values, for cleanly laid metals and a few silicides on 16 semiconductors, and their difference between two semiconductors under one contact was 0.42 eV off (root mean square), or 0.38 eV without two partly finished cases. Diamond, SiC, GaN and ZnO were then set aside, as their barriers had been 0.6 to 1.2 eV off in separate checks of changing the contact, and on the other eleven it was 0.30 eV off, against 0.58 eV for predicting none, with barriers that were 0.16 eV too low on average, and nearly 0.4 eV on ZnS, ZnTe and CdTe. The difference between two contacts on one III–V crystal was worse than predicting none, and so was that between two nitrides or other such compounds on Si or Ge. On Ge, counting a later comparison, six of the seven contacts that were calculated under 0.35 eV measure 0.49 to 0.60. The ordered alloys, InAs, GaSb, AlSb, AlP, BP, BAs, BeTe, CdSe, the polar faces of CdS, compound contacts on any of these but Si and Ge, hole barriers, interface energies and the effect of changing the face are unchecked.", "properties": {"electron barrier": {"bar": "missed, with an error in a change of 0.42 eV, against a bar of 0.40 and 1.50 for predicting no change, once two partly finished cases are counted", "least_change_taken_as_resolved": "0.45 eV"}}, "failed": {"a barrier's change between two contacts on one III–V crystal": "an error in a change of 0.22 eV, against a bar of 0.40 and 0.17 for predicting no change", "a barrier's change between two nitrides or other such compounds on Si or Ge": "an error in a change of 0.36 eV, against a bar of 0.40 and 0.26 for predicting no change"}}, "notes": ["with one cell, the barrier is that of the arrangement found, and another search could give a different one", "every interface is clean and at 0 K; the search lets the outer 3 to 4 Å of each crystal mix, which for a reactive metal can take up most or all of the contact, as that may be only 11 Å thick", "the search is short and can miss the lowest arrangement, and the barriers have no image lowering or band bending", "the k-mesh is shifted to leave out the zone's centre, so states at a band's very edge aren't sampled; a negative barrier means that the Fermi level lies in the band, and its size is rough", "VASP supplied the band edges' small steps from the k-mesh to the true extrema, and the spin–orbit shift"], "electron_barrier_eV": 0.88, "hole_barrier_eV": 1.41, "hse06_band_gap_eV": 2.29, "interface_energy_J_per_m2": 0.99, "interface_energy_with_no_reservoir_J_per_m2": 1.43, "values_are": "means over the cells", "cells_without_a_result": 0, "barrier_standard_error_eV": 0.2, "barrier_standard_error_is": "from the difference between a cell's two interfaces", "chemical_potentials_against_the_elements_eV": {"Zn": -0.85, "Se": -0.85, "Pd": -0.51, "Si": -0.51}, "cells": [{"contact_face": "(010)", "contact_strains_percent": [1.5, -1.9], "area_angstrom2": 68.1, "formula": "Pd33Se41Si29Zn39", "electron_barrier_eV": 0.88, "hole_barrier_eV": 1.41, "interface_energy_J_per_m2": 0.99, "rough_electron_barriers_at_the_semiconductors_upper_and_lower_faces_from_the_field_in_its_middle_eV": [0.68, 1.09], "k_mesh": [6, 2, 1], "largest_force_eV_per_angstrom": 0.073, "relaxation_settled": true, "thickest_mixed_layer_angstrom": 0.2, "contact_atoms": 62, "contact_atoms_over_3.6_angstrom_from_the_semiconductors": 43, "structure_from_the_learned_potential": {"lattice_angstrom": [[0.0, 5.667, 0.0], [-12.022, 0.0, 0.0], [2.786, -1.576, 40.704]], "species": ["Pd", "Pd", "Pd", "Si", "Si", "Si", "Si", "Pd", "Si", "Si", "Pd", "Pd", "Pd", "Pd", "Si", "Se", "Pd", "Zn", "Se", "Zn", "Se", "Se", "Zn", "Se", "Se", "Zn", "Zn", "Zn", "Se", "Zn", "Zn", "Zn", "Se", "Se", "Se", "Se", "Se", "Se", "Zn", "Zn", "Zn", "Se", "Se", "Se", "Zn", "Zn", "Zn", "Se", "Se", "Se", "Zn", "Zn", "Zn", "Se", "Se", "Se", "Zn", "Zn", "Zn", "Se", "Se", "Se", "Zn", "Zn", "Zn", "Se", "Se", "Se", "Zn", "Zn", "Zn", "Se", "Se", "Se", "Zn", "Zn", "Zn", "Se", "Se", "Se", "Zn", "Zn", "Zn", "Zn", "Zn", "Zn", "Se", "Se", "Se", "Zn", "Se", "Se", "Zn", "Se", "Zn", "Se", "Pd", "Si", "Si", "Pd", "Pd", "Pd", "Si", "Si", "Pd", "Pd", "Si", "Si", "Pd", "Pd", "Si", "Si", "Si", "Si", "Pd", "Pd", "Pd", "Pd", "Pd", "Pd", "Si", "Si", "Si", "Si", "Pd", "Pd", "Si", "Si", "Si", "Si", "Pd", "Pd", "Pd", "Pd", "Pd", "Pd", "Si", "Si", "Si", "Si", "Pd", "Pd"], "cartesian_positions_angstrom": [[-9.868, 1.316, -16.506], [-9.161, 4.072, -16.34], [-3.811, 1.386, -16.239], [-7.604, 0.266, -16.175], [-11.452, 3.213, -16.217], [-1.501, 0.368, -16.178], [-5.436, 3.252, -16.111], [-3.146, 4.223, -16.097], [-8.397, 2.297, -14.779], [-2.229, 2.375, -14.644], [-0.061, 1.45, -14.676], [-6.172, 1.414, -14.642], [-0.767, 4.302, -14.599], [-6.897, 4.219, -14.512], [-4.572, 5.236, -14.295], [-9.895, 1.186, -13.457], [-3.852, 1.589, -13.184], [-6.12, 2.716, -12.195], [-4.026, 4.218, -12.105], [-1.843, 2.801, -12.051], [0.005, 4.341, -12.085], [-7.984, 4.284, -12.036], [-10.017, 2.981, -11.811], [-6.006, 1.429, -10.076], [-2.022, 1.415, -10.034], [-4.035, 5.681, -10.031], [-7.995, 5.676, -10.032], [-0.005, 5.69, -10.017], [-10.015, 1.42, -9.916], [-6.016, 2.829, -8.03], [-2.0, 2.836, -8.012], [-10.013, 2.862, -7.967], [-4.008, 4.249, -8.046], [-0.01, 4.259, -8.024], [-8.003, 4.261, -8.022], [-2.004, 1.417, -6.011], [-10.018, 1.417, -6.011], [-6.011, 1.417, -6.011], [0.0, 0.0, -6.011], [-8.014, 0.0, -6.011], [-4.007, 0.0, -6.011], [0.0, 4.25, -4.007], [-8.014, 4.25, -4.007], [-4.007, 4.25, -4.007], [-10.018, 2.834, -4.007], [-6.011, 2.834, -4.007], [-2.004, 2.834, -4.007], [-10.018, 1.417, -2.004], [-6.011, 1.417, -2.004], [-2.004, 1.417, -2.004], [-8.014, 0.0, -2.004], [-4.007, 0.0, -2.004], [0.0, 0.0, -2.004], [-8.014, 4.25, 0.0], [-4.007, 4.25, 0.0], [0.0, 4.25, 0.0], [-6.011, 2.834, 0.0], [-2.004, 2.834, 0.0], [-10.018, 2.834, 0.0], [-6.011, 1.417, 2.004], [-2.004, 1.417, 2.004], [-10.018, 1.417, 2.004], [-4.007, 0.0, 2.004], [0.0, 0.0, 2.004], [-8.014, 0.0, 2.004], [-4.007, 4.25, 4.007], [0.0, 4.25, 4.007], [-8.014, 4.25, 4.007], [-2.004, 2.834, 4.007], [-10.018, 2.834, 4.007], [-6.011, 2.834, 4.007], [-2.004, 1.417, 6.011], [-10.018, 1.417, 6.011], [-6.011, 1.417, 6.011], [0.0, 0.0, 6.011], [-8.014, 0.0, 6.011], [-4.007, 0.0, 6.011], [-8.028, 4.237, 7.988], [-0.003, 4.254, 8.038], [-3.989, 4.245, 8.038], [-6.004, 2.856, 7.983], [-10.038, 2.823, 8.012], [-1.985, 2.818, 8.016], [-8.053, 5.711, 9.918], [-3.992, 5.713, 9.99], [-12.004, 5.631, 10.059], [-6.012, 1.394, 9.963], [-1.977, 1.391, 10.038], [-10.047, 1.444, 10.057], [-6.105, 2.902, 11.822], [-7.995, 4.393, 11.926], [-3.986, 4.214, 11.996], [-9.915, 2.893, 12.049], [-0.007, 4.212, 12.148], [-2.034, 2.658, 12.118], [-8.859, 1.613, 13.994], [-7.008, 5.369, 14.158], [-2.496, 1.476, 14.214], [-4.861, 4.33, 14.232], [-0.318, 2.508, 14.261], [-0.973, 5.305, 14.331], [-6.449, 2.531, 14.431], [-5.674, 0.715, 15.828], [-1.728, 3.558, 15.845], [-4.029, 2.575, 15.817], [-3.36, 5.421, 15.847], [-11.713, 0.849, 15.885], [-7.872, 3.771, 15.884], [-9.443, 5.587, 15.993], [-10.104, 2.73, 16.038], [-4.798, 4.461, 17.581], [-10.793, 4.485, 17.593], [-2.659, 1.629, 17.586], [-8.675, 1.638, 17.631], [-0.368, 2.613, 17.681], [-6.387, 2.613, 17.512], [-1.086, 5.435, 17.616], [-7.093, 5.458, 17.669], [-3.374, 5.473, 19.308], [-9.387, 5.465, 19.367], [-11.681, 0.765, 19.33], [-5.647, 0.801, 19.316], [-1.819, 3.618, 19.331], [-7.783, 3.599, 19.31], [-4.101, 2.642, 19.309], [-10.092, 2.634, 19.349], [-4.763, 4.483, 21.066], [-10.852, 4.467, 21.033], [-2.661, 1.626, 21.034], [-8.653, 1.654, 21.05], [-0.385, 2.611, 21.03], [-6.353, 2.62, 21.049], [-1.112, 5.444, 21.043], [-7.075, 5.45, 21.002], [-3.354, 5.465, 22.83], [-9.408, 5.47, 22.676], [-11.69, 0.787, 22.759], [-5.611, 0.795, 22.687], [-1.749, 3.62, 22.828], [-7.833, 3.582, 22.754], [-4.033, 2.646, 22.731], [-10.135, 2.64, 22.739]]}, "structure_relaxed_in_r2scan": {"lattice_angstrom": [[0.0, 5.667, 0.0], [-12.022, 0.0, 0.0], [2.812, -1.57, 40.708]], "species": ["Pd", "Pd", "Pd", "Si", "Si", "Si", "Si", "Pd", "Si", "Si", "Pd", "Pd", "Pd", "Pd", "Si", "Se", "Pd", "Zn", "Se", "Zn", "Se", "Se", "Zn", "Se", "Se", "Zn", "Zn", "Zn", "Se", "Zn", "Zn", "Zn", "Se", "Se", "Se", "Se", "Se", "Se", "Zn", "Zn", "Zn", "Se", "Se", "Se", "Zn", "Zn", "Zn", "Se", "Se", "Se", "Zn", "Zn", "Zn", "Se", "Se", "Se", "Zn", "Zn", "Zn", "Se", "Se", "Se", "Zn", "Zn", "Zn", "Se", "Se", "Se", "Zn", "Zn", "Zn", "Se", "Se", "Se", "Zn", "Zn", "Zn", "Se", "Se", "Se", "Zn", "Zn", "Zn", "Zn", "Zn", "Zn", "Se", "Se", "Se", "Zn", "Se", "Se", "Zn", "Se", "Zn", "Se", "Pd", "Si", "Si", "Pd", "Pd", "Pd", "Si", "Si", "Pd", "Pd", "Si", "Si", "Pd", "Pd", "Si", "Si", "Si", "Si", "Pd", "Pd", "Pd", "Pd", "Pd", "Pd", "Si", "Si", "Si", "Si", "Pd", "Pd", "Si", "Si", "Si", "Si", "Pd", "Pd", "Pd", "Pd", "Pd", "Pd", "Si", "Si", "Si", "Si", "Pd", "Pd"], "cartesian_positions_angstrom": [[-9.868, 1.325, -16.508], [-9.22, 4.072, -16.346], [-3.775, 1.376, -16.189], [-7.641, 0.257, -16.168], [-11.501, 3.2, -16.279], [-1.497, 0.355, -16.196], [-5.41, 3.227, -16.105], [-3.128, 4.218, -16.086], [-8.409, 2.299, -14.791], [-2.211, 2.395, -14.602], [-0.073, 1.449, -14.674], [-6.188, 1.414, -14.645], [-0.719, 4.314, -14.58], [-6.886, 4.215, -14.545], [-4.614, 5.2, -14.293], [-9.896, 1.202, -13.438], [-3.858, 1.544, -13.195], [-6.133, 2.696, -12.241], [-4.036, 4.218, -12.091], [-1.864, 2.812, -12.055], [0.01, 4.336, -12.041], [-7.975, 4.28, -12.009], [-10.004, 2.986, -11.807], [-6.003, 1.434, -10.078], [-2.02, 1.425, -10.031], [-4.035, 5.686, -10.039], [-7.989, 5.678, -10.034], [-0.003, 5.712, -10.012], [-10.009, 1.421, -9.897], [-6.014, 2.83, -8.044], [-2.004, 2.842, -8.018], [-10.013, 2.87, -7.97], [-4.009, 4.256, -8.037], [-0.011, 4.261, -8.015], [-8.001, 4.262, -8.007], [-2.004, 1.417, -6.011], [-10.018, 1.417, -6.011], [-6.011, 1.417, -6.011], [0.0, 0.0, -6.011], [-8.014, 0.0, -6.011], [-4.007, 0.0, -6.011], [0.0, 4.25, -4.007], [-8.014, 4.25, -4.007], [-4.007, 4.25, -4.007], [-10.018, 2.834, -4.007], [-6.011, 2.834, -4.007], [-2.004, 2.834, -4.007], [-10.018, 1.417, -2.004], [-6.011, 1.417, -2.004], [-2.004, 1.417, -2.004], [-8.014, 0.0, -2.004], [-4.007, 0.0, -2.004], [0.0, 0.0, -2.004], [-8.014, 4.25, 0.0], [-4.007, 4.25, 0.0], [0.0, 4.25, 0.0], [-6.011, 2.834, 0.0], [-2.004, 2.834, 0.0], [-10.018, 2.834, 0.0], [-6.011, 1.417, 2.004], [-2.004, 1.417, 2.004], [-10.018, 1.417, 2.004], [-4.007, 0.0, 2.004], [0.0, 0.0, 2.004], [-8.014, 0.0, 2.004], [-4.007, 4.25, 4.007], [0.0, 4.25, 4.007], [-8.014, 4.25, 4.007], [-2.004, 2.834, 4.007], [-10.018, 2.834, 4.007], [-6.011, 2.834, 4.007], [-2.004, 1.417, 6.011], [-10.018, 1.417, 6.011], [-6.011, 1.417, 6.011], [0.0, 0.0, 6.011], [-8.014, 0.0, 6.011], [-4.007, 0.0, 6.011], [-8.036, 4.232, 7.977], [-0.005, 4.262, 8.041], [-3.993, 4.249, 8.029], [-6.008, 2.859, 7.991], [-10.048, 2.821, 8.022], [-1.988, 2.823, 8.025], [-8.067, 5.705, 9.918], [-3.996, 5.713, 10.002], [-12.012, 5.63, 10.088], [-6.024, 1.386, 9.951], [-1.983, 1.397, 10.037], [-10.055, 1.449, 10.055], [-6.152, 2.876, 11.827], [-8.009, 4.399, 11.922], [-4.034, 4.183, 11.966], [-9.911, 2.894, 12.065], [-0.004, 4.2, 12.153], [-2.05, 2.669, 12.129], [-8.84, 1.632, 13.99], [-7.004, 5.381, 14.19], [-2.506, 1.394, 14.194], [-4.875, 4.34, 14.228], [-0.367, 2.487, 14.245], [-0.894, 5.301, 14.389], [-6.465, 2.528, 14.431], [-5.648, 0.726, 15.851], [-1.747, 3.546, 15.866], [-4.022, 2.565, 15.782], [-3.364, 5.396, 15.798], [-11.676, 0.9, 15.913], [-7.866, 3.802, 15.907], [-9.457, 5.613, 15.995], [-10.09, 2.772, 16.006], [-4.766, 4.436, 17.582], [-10.802, 4.478, 17.59], [-2.688, 1.623, 17.593], [-8.674, 1.648, 17.644], [-0.38, 2.603, 17.69], [-6.38, 2.599, 17.491], [-1.084, 5.439, 17.561], [-7.06, 5.45, 17.681], [-3.372, 5.502, 19.321], [-9.4, 5.492, 19.334], [-11.703, 0.78, 19.329], [-5.636, 0.836, 19.315], [-1.815, 3.66, 19.343], [-7.764, 3.614, 19.296], [-4.082, 2.672, 19.328], [-10.08, 2.664, 19.375], [-4.736, 4.484, 21.104], [-10.847, 4.473, 21.028], [-2.674, 1.604, 21.06], [-8.636, 1.627, 21.04], [-0.409, 2.601, 21.025], [-6.351, 2.617, 21.07], [-1.105, 5.437, 21.065], [-7.056, 5.431, 20.979], [-3.339, 5.488, 22.894], [-9.403, 5.493, 22.679], [-11.695, 0.809, 22.761], [-5.599, 0.801, 22.67], [-1.722, 3.648, 22.856], [-7.836, 3.61, 22.749], [-4.013, 2.657, 22.774], [-10.127, 2.654, 22.686]]}}], "notes_on_the_results": {"notes": ["the search could add or remove atoms at the chemical potentials given, as if from a reservoir, and the interface energy includes what that gained; had the two crystals been their only source, with pure elements left over, the same cells would give 1.43 J/m², or less if those elements reacted in turn", "the calculated gap is 0.2 to 0.4 eV narrower than the measured one"]}, "run_times": ["structure search with the learned potential PET-MAD (142 atoms): 714 s on 16 vCPUs (AMD EPYC).", "r²SCAN relaxation in our DFT code (142 atoms): 156 s on 16 vCPUs (AMD EPYC).", "r²SCAN single point in our DFT code (142 atoms): 1,244 s on 16 vCPUs (AMD EPYC)."]}